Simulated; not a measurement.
{"formula": "KAgPaSe4", "space_group": "P2_1/m", "property": "plasma frequency and Fermi velocity", "method": {"name": "r²SCAN+rVV10", "program": "The DFT code and BoltzTraP2 26.3.1", "known_error": "In our tests on 28 metals, its plasma frequencies missed the measured ones by 13% in the median and were mostly too high, most of all in the magnets Fe and FeSn, at 1.7 and 2.6 times the measured."}, "notes": ["BoltzTraP2 interpolated the bands from 432 irreducible k-points. The sums over the Fermi surface are at 300 K, without spin–orbit coupling. The plasma frequency is Drude's, unscreened. All electrons are taken to have one mean free path λ, which isn't calculated. Correlations that make electrons heavier are left out.", "In reality an actinide's 5f bands are much changed by spin–orbit coupling and by correlation, which are left out, so these figures are only a rough guide wherever those bands reach the Fermi level.", "The remaining notes are on the crystal's structure and ground state.", "Few compounds of Pa have been made, so a missing competing phase is likelier than usual."], "caution": "Some of these results are doubtful; see the notes after them.", "structure": {"cell": {"a": 7.266, "b": 5.778, "c": 9.468, "beta": 112.96}, "sites": [["K", "2e", 0.1983, 0.25, 0.4506], ["Ag", "2e", 0.0476, 0.25, 0.7888], ["Pa", "2e", 0.7127, 0.25, 0.9389], ["Se", "2e", 0.1438, 0.25, 0.0876], ["Se", "2e", 0.6788, 0.25, 0.6421], ["Se", "4f", 0.3429, 0.5158, 0.7994]], "relaxed_in": "r²SCAN+rVV10", "starting_structure": "a calculated one from the Alexandria database"}, "values": {"plasma_frequency_eV": 2.34, "rms_fermi_velocity_1e5_m_per_s": 6.69, "resistivity_times_mean_free_path_1e-16_ohm_m2": 61.3, "lowest_plasma_frequency_eV": 0.04, "highest_plasma_frequency_eV": 4.04, "resistivity_times_mean_free_path_along_best_axis_1e-16_ohm_m2": 20.4, "resistivity_times_mean_free_path_along_worst_axis_1e-16_ohm_m2": null}, "ground_state": {"method": "r²SCAN+rVV10", "program": "dft", "energy_above_hull_meV_per_atom": 38, "magnetic_order": "none"}, "notes_on_the_results": {"notes": ["The plasma frequency is 4.04 eV along b, 0.14 at 3° from a and 0.04 at 3° from the normal to the ab plane, with a root mean square of 2.34. On their own k-mesh, these sums have 0.12 states per eV and atom at the Fermi level.", "The resistivity times λ is 20.4 × 10⁻¹⁶ Ω m² along b, 18000 at 3° from a and over 100000 at 3° from the normal to the ab plane, with a harmonic mean of 61.3. A product of over 999 isn't given as a value, since it is only rough, and the k-mesh's noise can make it far too low.", "A plasma frequency under 0.2 eV may be mostly the k-mesh's noise.", "Its free electrons move almost only along one direction. Such a metal often opens a gap by a Peierls distortion, which needs a larger cell or less symmetry than the relaxation allows."]}, "run_times": {"this_property": ["r²SCAN+rVV10 single point with band energies, 5 runs (14 atoms, 144 k-points): from 34 s (bands at 64 k-points) to 68 s (bands at 432 k-points) on 16 vCPUs (Intel Xeon), summing to 3.8 min.", "BoltzTraP2, band interpolation and Boltzmann transport, 3 runs (14 atoms, 4 bands): from 2 s (64 irreducible k-points) to 3 s (432 irreducible k-points) on 4 vCPUs (AMD EPYC), summing to 8 s.", "Together these used 61 vCPU-minutes."]}}